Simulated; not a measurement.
{"formula": "VCr3Ni12", "space_group": "P4/mmm", "property": "plasma frequency and Fermi velocity", "method": {"name": "r²SCAN", "program": "The DFT code and BoltzTraP2 26.3.1", "known_error": "In our tests on 28 metals, its plasma frequencies missed the measured ones by 13% in the median and were mostly too high, most of all in the magnets Fe and FeSn, at 1.7 and 2.6 times the measured."}, "notes": ["BoltzTraP2 interpolated the bands from 1890 irreducible k-points. The sums over the Fermi surface are at 300 K, without spin–orbit coupling. The plasma frequency is Drude's, unscreened. All electrons are taken to have one mean free path λ, which isn't calculated. Correlations that make electrons heavier are left out.", "These are the figures of the magnetic order that is given, and can change much with that order.", "The remaining notes are on the crystal's structure and ground state.", "r²SCAN puts the magnetic metals Cr, Fe and Co too low in energy beside many of their compounds, so one that has been made can seem unstable, most of all where that element is among its competing phases.", "r²SCAN can give a metal moments that are too large, or that the real one lacks, and can choose the wrong order."], "structure": {"cell": {"a": 3.53, "c": 14.098}, "sites": [["V", "1a", 0, 0, 0], ["Cr", "1b", 0, 0, 0.5], ["Cr", "2g", 0, 0, 0.2515], ["Ni", "1c", 0.5, 0.5, 0], ["Ni", "1d", 0.5, 0.5, 0.5], ["Ni", "2h", 0.5, 0.5, 0.2479], ["Ni", "4i", 0, 0.5, 0.1214], ["Ni", "4i", 0, 0.5, 0.3747]], "relaxed_in": "r²SCAN", "starting_structure": "a calculated one from the Alexandria database"}, "values": {"plasma_frequency_eV": 2.99, "rms_fermi_velocity_1e5_m_per_s": 2.13, "resistivity_times_mean_free_path_1e-16_ohm_m2": 14.4, "lowest_plasma_frequency_eV": 2.55, "highest_plasma_frequency_eV": 3.19, "resistivity_times_mean_free_path_along_best_axis_1e-16_ohm_m2": 12.7, "resistivity_times_mean_free_path_along_worst_axis_1e-16_ohm_m2": 19.9, "spin_polarisation_of_current_percent": 27}, "ground_state": {"method": "r²SCAN", "program": "dft", "energy_above_hull_meV_per_atom": 20, "magnetic_order": "ferromagnetic"}, "notes_on_the_results": {"notes": ["The plasma frequency is 3.19 eV in the ab plane and 2.55 along c, with a root mean square of 2.99.", "The resistivity times λ is 12.7 × 10⁻¹⁶ Ω m² in the ab plane and 19.9 along c, with a harmonic mean of 14.4.", "The mean plasma frequency is 2.39 eV for the majority spin and 1.80 eV for the minority spin, which add in squares. In these sums the two spins have 0.79 and 0.04 states per eV and atom, with root-mean-square velocities of 1.74 and 5.95 × 10⁵ m/s. With one relaxation time, the current's spin polarisation is 27%, in favour of the majority spin."]}, "run_times": {"this_property": ["r²SCAN single point with band energies, 23 runs (16 atoms, 1,352 k-points, spin-polarised): from 40 s (bands at 160 k-points) to 2.6 min (bands at 236 k-points) on 16 vCPUs, summing to 31 min.", "BoltzTraP2, band interpolation and Boltzmann transport, 5 runs (16 atoms): from 16 s (39 bands, 308 irreducible k-points) to 64 s (37 bands, 1,890 irreducible k-points) on 4 vCPUs (Intel Xeon), summing to 2.5 min.", "Together these used 8.4 vCPU-hours."]}}